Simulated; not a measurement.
{"formula": "Rb3LiMn2Br9", "space_group": "P-3m1", "property": "magnetic ordering temperature, exchange couplings and magnons", "method": {"name": "r²SCAN linear response, with a classical Monte Carlo", "program": "The DFT code and UppASD 6.0.2"}, "notes": ["The spins are turned slightly, with all the electrons free to relax, and the energy is mapped on E = −Σ J e·e over pairs of unit vectors, so a positive J favours parallel spins.", "The response leaves out the U with which the crystal was relaxed.", "The Curie–Weiss temperature is much rougher than an ordering temperature, and can have the wrong sign where couplings compete.", "A coupling's neighbours are the number of such pairs that an atom of its first site has, on average.", "The remaining notes are on the crystal's structure and ground state.", "r²SCAN+U+rVV10 can choose the wrong magnetic order, or give one to a crystal that really has none."], "caution": "Some of these results are doubtful; see the notes after them.", "structure": {"cell": {"a": 7.426, "c": 9.143}, "sites": [["Rb", "1a", 0, 0, 0], ["Rb", "2d", "1/3", "2/3", 0.3417], ["Li", "1b", 0, 0, 0.5], ["Mn", "2d", "1/3", "2/3", 0.8257], ["Br", "3e", 0.5, 0, 0], ["Br", "6i", 0.1674, 0.8326, 0.6724]], "relaxed_in": "r²SCAN+U+rVV10 (U = 1.7 eV on Mn)", "starting_structure": "a calculated one from the Alexandria database"}, "values": {"curie_temperature_K": 259, "mean_field_temperature_K": 452, "curie_weiss_temperature_K": 452, "model_keeps_the_order": true, "magnon_bandwidth_meV": 84, "spin_wave_stiffness_meV_Å2": 180, "exchange_stiffness_pJ_per_m": 1.5, "mean_spins_with_what_they_induce_μB": {"Mn": 4.5}, "chief_couplings": [{"pair": "Mn–Mn", "distance_Å": 5.34, "neighbours": 3, "J_meV": 31.5}, {"pair": "Mn–Mn", "distance_Å": 7.34, "neighbours": 3, "J_meV": 1.3}, {"pair": "Mn–Mn", "distance_Å": 7.43, "neighbours": 6, "J_meV": 3.6}]}, "ground_state": {"method": "r²SCAN+U+rVV10", "program": "dft", "energy_above_hull_meV_per_atom": 22, "magnetic_order": "ferromagnetic"}, "notes_on_the_results": {"notes": ["An oxide or a halide without a gap is often a false metal, whose couplings can be far from the real crystal's.", "In this calculation it is a metal.", "All of one atom's couplings add up to: Mn +117 meV. The model fades them out between 12 and 24 Å, and each sum is of the faded ones, though the chief couplings are given whole.", "In the model this order is stable against every small turn, so no spiral, canting or other order lies lower.", "The magnons are from linear spin-wave theory without anisotropy. Their stiffness is the geometric mean of three principal values that run from 67 to 300 meV Å². The higher magnons would be broadened by the electrons' spin flips.", "The response is on a k-mesh of 288 points, with a smearing of 0.1 eV.", "A metal's distant couplings converge slowly. In our test on 142 metals of up to 16 atoms, by the force theorem, a k-mesh 1.5 times as fine, with the couplings faded out by 36 Å, changed the mean-field temperature by a median 1%. It changed those stiffnesses and magnon speeds that we would give as values by a median 3%, and one in ten by over 14%, and it reversed the order's stability against small turns in 9 of the metals.", "The remaining notes are on the crystal's structure and ground state.", "The Mn ions lie on a symmetry axis and, by a rough count from the net moment, may have their d level partly filled, and no run started from a Jahn–Teller distortion that alternates from ion to ion. So r²SCAN+U+rVV10 could have missed a gap that needs such a distortion, or an order of the orbitals or charges.", "The ground state's Fermi level lies about 0.3 eV below a gap of about 2.9 eV, with 1 hole between them for every 15 atoms.", "The crystal comes out as a metal with its U, which suits insulators: a U favours moments, and an order of charges or orbitals that would open a gap can be missed."]}, "run_times": {"this_property": ["r²SCAN single point (15 atoms, 36 k-points, spin-polarised, light settings): 36 s on 4 vCPUs (Intel Xeon).", "r²SCAN single point with exchange couplings (15 atoms, 288 k-points, spin-polarised): 7.1 min on 4 vCPUs (Intel Xeon).", "UppASD, classical Heisenberg Monte Carlo temperature scan with the model's ground state and spin waves (2 spins and 262 couplings per cell, supercells of some thousands of spins): 3.9 min on 2 vCPUs (AMD EPYC).", "Together these used 39 vCPU-minutes."]}}